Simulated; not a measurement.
{"formula": "AgNi4Se8", "space_group": "F-43m", "property": "electric field gradients and quadrupole couplings", "method": {"name": "r²SCAN", "program": "our DFT code", "known_error": "In our tests on 74 crystals, 83 quadrupole couplings of various elements lay typically 10% from the measured ones, and within 25% four times in five, though small ones can be far off."}, "notes": ["The gradients are for atoms at rest. Vzz is the tensor's principal value of largest size. A coupling is the size of eQVzz/h, for the isotope's tabulated quadrupole moment Q (Stone, IAEA, INDC(NDS)-0833, 2021). A site's number counts its element's sites in the structure's order.", "The gradient at Ni is less sure than the known error says. In our repeats of gradients over 0.3 × 10²¹ V/m² that passed our other checks, our DFT code's and VASP's sizes differed by over a quarter at 17 of 48 sites of Ni and 12 of 44 of Ir, against 4% of all others."], "caution": "Some of these results are doubtful; see the notes after them.", "structure": {"cell": {"a": 10.173}, "sites": [["Ag", "4a", 0, 0, 0], ["Ni", "16e", 0.3777, 0.3777, 0.3777], ["Se", "16e", 0.142, 0.142, 0.142], ["Se", "16e", 0.6122, 0.6122, 0.6122]], "relaxed_in": "r²SCAN", "starting_structure": "a calculated one from the Alexandria database"}, "values": {"sites": {"Ag": {"Vzz_1e21_V_per_m2": 0.0}, "Ni": {"Vzz_1e21_V_per_m2": -0.26, "asymmetry": 0.0, "Vzz_axis": "along ⟨111⟩", "isotope": "61Ni", "quadrupole_coupling_size_MHz": 1.0, "highest_NQR_line_MHz": 0.501}, "Se1": {"Vzz_1e21_V_per_m2": -0.97, "asymmetry": 0.0}, "Se2": {"Vzz_1e21_V_per_m2": -0.52, "asymmetry": 0.0}}}, "ground_state": {"method": "r²SCAN", "program": "our DFT code", "energy_above_hull_meV_per_atom": 38, "magnetic_order": "none"}, "notes_on_the_results": {"notes": ["Among the atoms of Ni, Vzz lies along 4 different directions.", "By Löwdin's projections, Ni's d orbitals hold 8.66 electrons, and dxy + dx²−y² − (dxz + dyz)/2 − dz² is +0.04, with z along the axis of Vzz. These counts move charge from anions to cations, so they compare only between sites with like neighbours, and to about 0.03 electron. A positive imbalance makes Vzz more positive, but uneven p orbitals, which aren't counted, often outweigh it.", "At Se1 and Se2, a coarser mesh of k-points may change the gradient by up to a quarter, or by 0.04 × 10²¹ V/m² where it is small."]}, "run_times": {"this_property": ["Our DFT code, r²SCAN single point with electric field gradients, 2 runs (13 atoms): 27 s (7×7×7 k-mesh) and 42 s (9×9×9 k-mesh) on 4 vCPUs (AMD EPYC).", "Our DFT code, r²SCAN single point (13 atoms, 7×7×7 k-mesh): 23 s on 4 vCPUs (AMD EPYC).", "Together these used 6.1 vCPU-minutes."]}}